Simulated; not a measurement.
{"material": "amorphous SiO₂/largely crystalline HfO₂ with an oxide layer of 50% Ca and 50% Pr", "family": "dipole layers between amorphous silica and largely crystalline hafnia", "design": {"dopant": "Pr", "codopant": "Ca", "share": 50}, "added_cations_1e14_per_cm2": {"Ca": 3.63, "Pr": 3.63}, "method": "Learned potentials made this structure. NEP89 quenched the two films, and PET-MAD relaxed them, and then, with every mass set to 25 u, melted the middle of the stack at 5000 K, held it at 3200 K for 4.5 ps, cooled it to 1400 K in 9 ps and then to 100 K, and relaxed it. r²SCAN in our DFT code at 500 eV (PAW, Γ point, dipole correction) then relaxed it for up to 12 steps, towards 0.12 eV/Å. Atoms tagged 0 stayed where the potentials put them, and those tagged 2 moved as one body. The undoped stacks' and crystalline oxides' values were calculated beforehand in our DFT code, with the same PAW files. A threshold shift is the vacuum step of a blank, which is the same stack with a layer of HfO₂, less this stack's. The learned potential is poor for open 4f shells, so it melted La in place of Pr, and only the DFT relaxation tells the two apart. There Pr is trivalent, with its 4f electrons held in the core, so their levels are left out of the gap.", "check_against_measurements": "This method missed its check: for six elements, differences between mean shifts were 0.32 V off, where 0.25 was allowed and predicting no change gives 0.44. That supports a large change's direction, and not its size. The other quantities are unchecked. No measured shift was compared for Ca. No measured shift was compared for Pr.", "limits": "There is no silicon channel, gate metal or fixed charge, and the layer was put at the interface by hand. The potentials have no explicit long-range electrostatics. PET-MAD's energies favour large dipoles more than r²SCAN's do, so it probably exaggerates differences between layers. The slab's free faces can set its gap. The melt's height is fixed by an assumed volume for each oxide, which the added thickness mostly repeats.", "note": "This is one small glass. Its step scatters from glass to glass by 0.6 to 1.2 V, depending on the layer, so only the mean of many is a prediction. A state's shares are as our DFT code divides it among the atoms, and another division would give other shares.", "caution": "Some of these results are doubtful; see the notes after them.", "zero_of_the_shifts": "The blank only adds HfO₂ to HfO₂, which should shift nothing, yet its vacuum step lies 0.26 ± 0.05 V from that of the stack with no layer, for an unknown cause. So the zero of these shifts is unsure by about that much, and those from the blank were mostly more negative than the measured ones.", "threshold_shift_of_all_cells_V": {"mean": -0.807, "standard_error": 0.086, "cells": 125, "mean_from_the_stack_with_no_layer": -0.549}, "r2SCAN": {"vacuum_step_hafnia_less_silica_eV": -0.245, "slab_gap_eV": 3.715, "highest_filled_state_shares": {"O": 0.95, "Si": 0.0, "Hf": 0.05, "Ca": 0.0, "Pr": 0.0}, "lowest_empty_state_shares": {"O": 0.52, "Si": 0.12, "Hf": 0.02, "Ca": 0.04, "Pr": 0.3}, "threshold_shift_V": -0.984, "largest_force_left_eV_per_angstrom": 0.116, "dopants": {"Ca": {"effective_coordination_number": 5.22, "oxygen_bond_angstrom": 2.389, "share_of_its_oxygens_on_Si": 0.3, "share_of_its_oxygens_on_Hf": 0.75}, "Pr": {"effective_coordination_number": 5.46, "oxygen_bond_angstrom": 2.422, "share_of_its_oxygens_on_Si": 0.32, "share_of_its_oxygens_on_Hf": 0.68}}, "Si_O_Si_bridges": 44, "oxygens_on_one_Si": 8, "O_O_bonds": 0}, "structure_from_the_learned_potentials": {"cell_angstrom": [10.5, 10.5, 29.0], "elements": "O Si O O Si Si O O O O O Si O Si O Si O O Si O O O O Si Si O Si O Si O Si O O O Si Si O O Si O O O Si O Si O Si Si Si O O O Si Si O O O Si O O O O O O O Si O O O O O O O O O Hf Hf O O O O O O O O Hf O O O O O O O Hf O O O O O O Hf Hf O O O O Hf O Hf Hf O O O Hf Hf O O O O Hf O O O Hf O Hf O O O Hf Hf Hf O Hf O Hf O Hf Hf Hf Hf O O Hf O Ca O O O Pr Pr O Ca O O O Ca Ca Pr Pr O O", "tags": "100000110010011000101101101111001010101110010001001100001110001000001010212211122222122112221212211112211111122111121221112122222222221111221111111111111111111111", "positions_angstrom": [[8.833, 9.423, 9.694], [5.124, 1.172, 6.257], [5.323, 3.706, 8.595], [8.865, 1.651, 5.96], [7.66, 2.62, 6.478], [10.136, 1.412, 6.93], [5.716, 3.743, 12.302], [3.383, 0.109, 10.785], [8.237, 4.099, 6.226], [4.528, 6.225, 8.601], [1.694, 7.338, 12.308], [8.641, 9.618, 8.086], [7.549, 8.554, 5.235], [3.387, 1.072, 12.148], [3.23, 2.632, 11.771], [0.167, 6.698, 8.621], [8.772, 8.165, 7.384], [3.753, 8.69, 9.062], [2.721, 9.903, 9.439], [9.89, 0.076, 7.808], [9.737, 3.808, 10.4], [5.031, 1.022, 12.537], [0.75, 8.021, 7.824], [0.198, 7.366, 11.706], [2.479, 7.522, 13.784], [2.434, 0.303, 8.12], [10.201, 9.951, 10.425], [9.867, 6.029, 12.24], [2.374, 3.59, 10.834], [3.332, 4.532, 10.01], [5.025, 7.752, 8.645], [9.002, 6.321, 5.416], [6.198, 1.861, 10.362], [10.246, 2.674, 7.958], [8.602, 2.768, 13.739], [6.013, 2.256, 8.792], [9.372, 1.666, 14.707], [3.163, 4.462, 7.197], [10.424, 2.531, 9.613], [1.39, 4.489, 11.749], [7.565, 1.953, 12.746], [3.552, 1.296, 5.876], [1.809, 5.321, 6.895], [2.251, 0.779, 13.247], [9.44, 5.14, 6.444], [1.423, 5.681, 8.448], [2.34, 0.419, 6.511], [10.272, 4.486, 11.815], [8.935, 7.883, 5.776], [7.305, 10.165, 7.362], [1.203, 9.569, 9.966], [9.886, 3.41, 12.947], [4.047, 4.688, 8.589], [1.264, 8.144, 6.275], [5.156, 1.198, 7.894], [0.493, 4.634, 6.175], [5.994, 7.999, 9.909], [6.104, 2.261, 11.986], [10.043, 1.098, 10.413], [9.471, 5.82, 7.922], [0.996, 1.225, 6.105], [10.416, 8.448, 5.372], [10.15, 9.0, 11.872], [2.024, 6.709, 6.029], [6.22, 2.295, 5.766], [6.49, 9.203, 6.314], [7.465, 2.416, 8.083], [5.609, 8.139, 7.169], [10.48, 7.121, 10.132], [2.268, 9.375, 5.988], [1.518, 2.65, 9.835], [5.518, 10.246, 5.579], [4.328, 5.01, 23.715], [5.092, 3.423, 17.944], [6.813, 10.259, 21.948], [8.288, 3.26, 23.334], [9.409, 6.652, 19.635], [0.395, 8.305, 20.138], [0.347, 6.686, 18.119], [1.563, 3.256, 21.949], [4.33, 8.508, 23.712], [6.81, 3.26, 21.952], [9.535, 3.268, 21.747], [4.331, 1.509, 23.712], [6.368, 7.576, 13.448], [5.698, 5.01, 22.242], [4.288, 10.261, 21.755], [1.0, 2.41, 17.535], [4.11, 3.0, 15.433], [1.563, 6.756, 21.951], [1.888, 1.504, 23.762], [9.583, 1.512, 23.701], [0.328, 0.994, 19.909], [0.449, 5.007, 22.234], [7.684, 5.877, 18.777], [7.142, 8.511, 23.763], [1.887, 5.004, 23.764], [0.268, 9.56, 17.906], [9.301, 9.475, 15.647], [9.282, 4.131, 17.746], [1.624, 0.723, 18.389], [0.452, 8.505, 22.231], [4.284, 6.762, 21.756], [2.662, 4.539, 18.909], [8.385, 0.549, 18.293], [4.827, 0.499, 17.625], [5.474, 2.065, 16.541], [6.195, 5.548, 16.042], [8.328, 0.769, 16.337], [0.453, 1.506, 22.231], [7.143, 1.508, 23.762], [9.055, 6.672, 16.056], [2.259, 7.764, 16.957], [9.483, 9.952, 19.537], [4.121, 3.451, 19.692], [1.888, 8.508, 23.762], [3.118, 1.582, 19.492], [6.812, 6.759, 21.952], [1.565, 10.257, 21.946], [2.194, 7.658, 18.943], [5.588, 8.794, 20.071], [4.022, 6.849, 18.756], [9.581, 5.012, 23.708], [0.731, 4.327, 18.151], [9.583, 8.508, 23.703], [8.289, 6.758, 23.336], [4.283, 3.265, 21.757], [9.535, 6.76, 21.747], [7.141, 5.009, 23.765], [3.033, 3.255, 23.341], [8.289, 10.258, 23.332], [5.7, 1.509, 22.24], [9.538, 10.26, 21.747], [3.035, 10.256, 23.338], [8.242, 8.33, 19.419], [8.043, 4.891, 16.371], [2.892, 9.518, 18.949], [6.066, 7.242, 18.913], [3.035, 6.755, 23.341], [5.701, 8.51, 22.24], [4.614, 0.064, 19.598], [5.595, 4.827, 20.143], [0.132, 5.045, 20.082], [0.117, 7.997, 16.454], [2.236, 0.43, 16.313], [5.7, 5.372, 13.747], [5.686, 1.694, 20.118], [5.858, 8.124, 17.188], [1.612, 4.65, 16.345], [1.871, 2.549, 15.287], [3.904, 9.343, 16.158], [7.966, 4.045, 14.501], [0.324, 10.167, 13.921], [1.158, 8.126, 14.66], [6.566, 0.328, 15.662], [3.578, 8.721, 13.646], [7.315, 8.075, 15.44], [7.414, 3.455, 19.401], [3.793, 5.379, 16.714], [5.468, 8.823, 11.978], [7.382, 2.666, 16.72], [3.286, 6.249, 14.38]]}, "structure_after_r2SCAN": {"cell_angstrom": [10.5, 10.5, 29.0], "elements": "O Si O O Si Si O O O O O Si O Si O Si O O Si O O O O Si Si O Si O Si O Si O O O Si Si O O Si O O O Si O Si O Si Si Si O O O Si Si O O O Si O O O O O O O Si O O O O O O O O O Hf Hf O O O O O O O O Hf O O O O O O O Hf O O O O O O Hf Hf O O O O Hf O Hf Hf O O O Hf Hf O O O O Hf O O O Hf O Hf O O O Hf Hf Hf O Hf O Hf O Hf Hf Hf Hf O O Hf O Ca O O O Pr Pr O Ca O O O Ca Ca Pr Pr O O", "tags": "100000110010011000101101101111001010101110010001001100001110001000001010212211122222122112221212211112211111122111121221112122222222221111221111111111111111111111", "positions_angstrom": [[8.822, 9.445, 9.687], [5.124, 1.172, 6.257], [5.323, 3.706, 8.595], [8.865, 1.651, 5.96], [7.66, 2.62, 6.478], [10.136, 1.412, 6.93], [5.777, 3.634, 12.136], [3.427, 0.118, 10.698], [8.237, 4.099, 6.226], [4.528, 6.225, 8.601], [1.725, 7.182, 11.876], [8.641, 9.618, 8.086], [7.549, 8.554, 5.235], [3.382, 1.069, 12.048], [3.3, 2.631, 11.695], [0.167, 6.698, 8.621], [8.772, 8.165, 7.384], [3.753, 8.69, 9.062], [2.711, 9.884, 9.419], [9.89, 0.076, 7.808], [9.758, 3.794, 10.365], [5.013, 0.961, 12.495], [0.75, 8.021, 7.824], [0.131, 7.307, 11.635], [2.329, 7.286, 13.418], [2.434, 0.303, 8.12], [10.204, 9.93, 10.421], [9.867, 5.944, 12.217], [2.386, 3.572, 10.802], [3.32, 4.555, 9.998], [5.025, 7.752, 8.645], [9.002, 6.321, 5.416], [6.194, 1.726, 10.3], [10.246, 2.674, 7.958], [8.647, 2.579, 13.566], [6.013, 2.256, 8.792], [9.387, 1.414, 14.473], [3.163, 4.462, 7.197], [10.442, 2.508, 9.606], [1.411, 4.427, 11.754], [7.59, 1.771, 12.594], [3.552, 1.296, 5.876], [1.809, 5.321, 6.895], [2.174, 0.738, 13.024], [9.44, 5.14, 6.444], [1.423, 5.681, 8.448], [2.34, 0.419, 6.511], [10.294, 4.413, 11.8], [8.935, 7.883, 5.776], [7.305, 10.165, 7.362], [1.208, 9.545, 9.958], [9.999, 3.202, 12.839], [4.047, 4.688, 8.589], [1.264, 8.144, 6.275], [5.156, 1.198, 7.894], [0.493, 4.634, 6.175], [6.001, 8.013, 9.891], [6.132, 2.143, 11.903], [10.071, 1.082, 10.394], [9.471, 5.82, 7.922], [0.996, 1.225, 6.105], [10.416, 8.448, 5.372], [10.139, 8.943, 11.826], [2.024, 6.709, 6.029], [6.22, 2.295, 5.766], [6.49, 9.203, 6.314], [7.465, 2.416, 8.083], [5.609, 8.139, 7.169], [10.286, 7.113, 10.078], [2.268, 9.375, 5.988], [1.543, 2.637, 9.793], [5.518, 10.246, 5.579], [3.963, 4.624, 23.225], [5.046, 2.96, 17.582], [6.448, 9.873, 21.458], [7.923, 2.873, 22.844], [9.007, 6.285, 19.152], [0.047, 7.926, 19.688], [-0.029, 6.304, 17.665], [1.198, 2.87, 21.459], [3.966, 8.122, 23.222], [6.445, 2.874, 21.462], [9.17, 2.882, 21.257], [3.966, 1.123, 23.222], [6.151, 7.461, 13.315], [5.333, 4.624, 21.752], [3.923, 9.875, 21.265], [0.622, 2.053, 17.059], [3.716, 2.707, 15.176], [1.198, 6.37, 21.461], [1.523, 1.118, 23.272], [9.218, 1.125, 23.211], [0.028, 0.618, 19.424], [0.084, 4.62, 21.744], [7.269, 5.5, 18.312], [6.777, 8.124, 23.273], [1.522, 4.618, 23.274], [0.031, 9.087, 17.492], [9.095, 9.136, 15.256], [8.891, 3.704, 17.416], [1.29, 0.356, 17.863], [0.088, 8.119, 21.741], [3.919, 6.375, 21.266], [2.375, 3.896, 18.28], [8.131, 0.216, 17.795], [4.578, 0.126, 17.162], [5.183, 1.715, 16.07], [5.817, 5.025, 15.603], [8.074, 0.412, 15.852], [0.088, 1.119, 21.741], [6.778, 1.122, 23.272], [8.656, 6.37, 15.732], [1.925, 7.334, 16.456], [9.186, 9.579, 19.061], [3.831, 2.959, 19.184], [1.523, 8.121, 23.272], [2.814, 1.153, 18.976], [6.447, 6.373, 21.462], [1.2, 9.87, 21.456], [1.703, 7.367, 18.449], [5.208, 8.324, 19.599], [3.383, 6.323, 18.469], [9.216, 4.625, 23.218], [0.381, 3.965, 17.706], [9.218, 8.121, 23.213], [7.924, 6.371, 22.845], [3.918, 2.878, 21.267], [9.171, 6.374, 21.256], [6.776, 4.623, 23.275], [2.668, 2.869, 22.851], [7.924, 9.871, 22.842], [5.335, 1.122, 21.75], [9.174, 9.874, 21.256], [2.67, 9.869, 22.848], [7.981, 7.991, 18.952], [7.677, 4.586, 16.071], [2.622, 9.151, 18.351], [5.414, 6.562, 18.693], [2.67, 6.369, 22.851], [5.336, 8.123, 21.75], [4.295, -0.369, 19.12], [5.198, 4.55, 19.637], [-0.162, 4.708, 19.61], [-0.217, 7.565, 15.962], [1.768, 0.016, 15.8], [5.431, 5.323, 13.41], [5.351, 1.272, 19.657], [5.198, 7.38, 16.868], [1.164, 4.42, 15.888], [1.464, 2.346, 14.874], [3.605, 8.932, 15.865], [8.063, 3.91, 14.221], [0.43, 9.95, 13.894], [0.863, 7.693, 14.154], [6.327, -0.234, 15.258], [3.334, 8.58, 13.427], [6.944, 7.856, 15.346], [7.153, 3.032, 19.027], [3.439, 5.086, 16.285], [5.376, 8.871, 11.917], [7.098, 2.249, 15.969], [3.159, 6.034, 13.998]]}, "notes_on_the_results": {"known_limit": "Where our DFT code holds a lanthanide's 4f shell in the core, it uses pslibrary's PAW files with an added f projector. That projector was set by agreement with VASP, so a repeat in VASP isn't wholly independent. "}, "run_times": ["melt and quench of 2 cells with the learned potential PET-MAD, 64 runs (162 atoms): 2,072 to 5,404 s each on 4 vCPUs (AMD EPYC, Intel Xeon).", "r²SCAN relaxation in our DFT code, 126 runs (162 atoms): 146 to 1,388 s each on 16 vCPUs (AMD EPYC, Intel Xeon).", "HSE06 single point in our DFT code, 4 runs (162 atoms): 453 to 1,267 s each on 16 vCPUs (AMD EPYC, Intel Xeon)."]}